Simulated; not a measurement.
{"formula": "Sc6PtSe2", "space_group": "P-62m", "property": "Bader charges", "method": {"name": "r²SCAN, with Bader's analysis of the density", "program": "our DFT code", "known_error": "In our tests on over 100 crystals, our DFT code's and VASP's mean charges of an element differed by 0.01 e in the median, and by about 0.3 e at most, in perchlorates, where our DFT code's match a calculation with all the electrons."}, "notes": ["Sites are numbered by element in the order of the structure's list, and are given only where an element's atoms differ by 0.05 e or more.", "A Bader charge is not an oxidation state: in a salt it's usually smaller, and in an alloy it also counts how the atoms share the space.", "Our own script averages the atoms' charges, and gives any maximum of the density on a bond between two like atoms of a non-metal or metalloid to those atoms.", "Electrons between the atoms, as in an electride, count as an atom's unless the density has a maximum there.", "The values leave out spin–orbit coupling."], "caution": "The crystal's structure or ground state is in some doubt; see the notes after the results.", "values": {"mean_charges_e": {"Sc": 1.19, "Pt": -3.49, "Se": -1.83}, "charges_of_unlike_sites_e": {"Sc1": 1.09, "Sc2": 1.29}, "mean_basin_volumes_Å3": {"Sc": 14.2, "Pt": 37.0, "Se": 30.0}}, "structure": {"cell": {"a": 7.52, "c": 3.714}, "sites": [["Sc", "3f", 0.3998, 0, 0], ["Sc", "3g", 0.7445, 0, 0.5], ["Pt", "1a", 0, 0, 0], ["Se", "2d", "1/3", "2/3", 0.5]], "relaxed_in": "r²SCAN", "starting_structure": "a calculated one from the Alexandria database"}, "ground_state": {"method": "r²SCAN", "program": "our DFT code", "energy_above_hull_meV_per_atom": 101, "magnetic_order": "ferromagnetic", "kind_of_order_is_decided_in_this_method": false}, "notes_on_the_results": {"notes": ["The remaining notes are on the crystal's structure and ground state.", "The magnetic order is undecided, since the lowest states are too close to rank with confidence. DFT often gives a metal weak moments that the real one lacks, so this one's may not be real."]}, "run_times": {"this_property": ["Our DFT code, r²SCAN single point with Bader charges (9 atoms, 637 k-points, spin-polarised): 2.1 min on 4 vCPUs (AMD EPYC)."]}}